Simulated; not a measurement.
{"film": "amorphous In–Zn oxide (In:Zn = 1:2)", "defect": "one added H", "method": "Plane-wave PAW DFT in VASP 6.6.1, with the potentials In_d, Ga_d_GW, Zn, O and H, at 450 eV, in a periodic amorphous cell of about 72 metal atoms, made self-consistent at the one k-point (¼, ¼, ¼). Each run begins with a rough one in PBEsol, which in a charged cell gives a BRMIX warning, as it starts from neutral atoms. Every run is a single point at a structure that r²SCAN relaxed in our DFT code, in a cell that a learned potential had quenched. A defect's structure is a minimum from a search about one site. It needn't be the lowest there, nor its charge the stable one. The cell has one defect for about 100 O, and a uniform background cancels any charge. Its O are matched to the perfect film's by the least movement, which also names any vacant site, and a distance from the defect is from the nearest of that site and its H. r²SCAN and LAK are meta-GGAs, and HSE06 is a screened hybrid. A quadrupole coupling, as NMR sees it, is C_Q = eQV_zz/h, where V_zz is the largest principal value in size of the electric field gradient at the nucleus, with the atoms at rest and no spin. η is that tensor's asymmetry, from 0 to 1, and near 1 the sign of C_Q means little. Q is 2.85783 for ²H, −25.58 for ¹⁷O, 772 for ¹¹⁵In, 107 for ⁷¹Ga and 122 for ⁶⁷Zn, in mb (Pyykkö, Mol. Phys. 116, 1328, 2018), the last good to 8%. The cores are frozen, so their polarisation is left out. The atoms described are any H, any hydroxyl's O, the nearest metal to any H on metal and, where electrons are trapped, the nearby metal or pair of metals whose spheres gain most s electrons in r²SCAN. Beside an H, those must also match the metals that hold the electrons in our DFT code. If that leaves no O or no metal, the most changed one is added, which is that within 4 Å whose 1s level the defect moves most, up or down. In, Ga and Zn count as bonded to O within 2.65, 2.35 and 2.5 Å, and to H within 2.45, 2.2 and 2.25, and H to O within 1.3.", "film's_making": "The film is modelled by 7 cubic, periodic and stoichiometric cells of 156 atoms, with no surface and no hydrogen of their own. A learned potential cooled each from a melt, at 10 K/ps from 1,900 to 700 K, at no pressure. 1 more of this film's cells was dropped for beginning to crystallise. r²SCAN relaxed the cells to zero pressure, though a cube keeps a shear stress of about 1 GPa, and aged them: it put a vacancy (neutral, and +2) or a proton at each O, or a hydride beside each metal atom, relaxed, undid that and relaxed again, and kept any form that was over 0.04 eV lower with no O–O or metal–metal bond. A wider search can still find lower ones. A sputtered or ALD film isn't made so, and its structure may differ.", "known_errors": "Against PySCF's r²SCAN with all electrons in 11 small molecules, the gradients at In, Ga and Zn were on average 10 to 12% too small with the usual potentials, and 2 to 4% with semicore ones, which free the next s and p shells. With either they were about 4% too small at O, and 3% too large at H. In four cells of amorphous InGaZnO₄, semicore potentials raised In's by 10%, Ga's by 9% and Zn's by 4%. No value here is corrected for that. In five defects' cells with the usual potentials, a cutoff of 600 eV or four k-points moved an element's in r²SCAN by under 1% on average. No larger cell was tried, and no second code has repeated a film.", "lab_check": "Against seven measured couplings of Zn, Ga and O in crystalline oxides and hydroxides, r²SCAN's median miss was 20%, which misses our bar of 15%, LAK's 20% and HSE06's 18%. r²SCAN's were 20 to 26% too small at three Ga, 43% at the one Zn, and up to 17% too large at three O. With semicore potentials, which we tried afterwards, its median miss was 18%. We found none at In or H, or in a film.", "series": "Quadrupole couplings: added H atoms in amorphous In–Zn oxide (In:Zn = 1:2)", "cell": {"name": "cell 3, site 80", "atoms_with_no_defect": "In24 Zn48 O84", "side_Å": 12.44, "film's_density_g/cm³": 6.17}, "charge": "−1", "hydrogen_is": "a hydroxyl", "atoms_within_4_Å_of_the_defect_or_described_below,_by_their_numbers_in_this_cell,_xyz_in_Å": "H 156: 0.00 0.00 0.00; O 118: -0.06 -0.95 -0.32; O 144: 0.28 1.57 0.29; Zn 62: -0.36 1.51 -1.59; Zn 53: 1.98 -1.33 -0.29; Zn 70: -0.35 -1.95 1.48; Zn 32: -0.60 1.18 2.17; Zn 29: -1.18 -1.44 -1.88; O 155: -0.50 -0.61 2.85; O 132: 1.65 -1.92 1.55; O 80: -2.18 1.76 1.21; O 83: 2.94 0.26 -0.82; Zn 56: -3.01 0.78 -0.22; In 22: 2.47 1.96 0.52; O 152: 1.05 1.54 -2.82; Zn 41: -1.04 3.24 0.21; O 101: -2.99 -0.74 -1.49; O 115: -2.23 1.87 -1.80; Zn 54: 1.69 -0.71 3.04; O 99: 2.18 1.24 2.70; O 81: -0.96 -0.42 -3.53; O 86: -0.71 -3.29 -1.87", "about_this_form": ["In r²SCAN this form's highest filled level lies over the conduction edge or within 0.3 eV of it, so in a larger cell the band may take its electrons.", "Its H is bonded as at charge +1, and metals nearby trap the two further electrons. Except in Ga-rich films with no In, such forms nearly always lie over their site's form at +1 in HSE06, even with the Fermi level at the conduction edge.", "The film doesn't go back once this defect is undone, so its changes include a lasting rearrangement."], "nuclei": [{"nucleus": "²H of atom 156", "is": "a hydroxyl's H", "neighbours_(and_how_many_O_each_metal_has)": "nearest O at 1.003 and 1.62 Å; its O has Zn at 1.98 Å (4 O), Zn at 2.07 Å (4 O), Zn at 2.08 Å (4 O)", "C_Q_MHz": {"r²SCAN": 0.179, "LAK": 0.176, "HSE06": 0.178}, "η": {"r²SCAN": 0.08, "LAK": 0.08, "HSE06": 0.08}}, {"nucleus": "¹⁷O of atom 118", "is": "a hydroxyl's O", "neighbours_(and_how_many_O_each_metal_has)": "Zn at 1.98 Å (4 O), Zn at 2.07 Å (4 O), Zn at 2.08 Å (4 O); H at 1.003 Å", "from_the_defect_Å": 1.0, "in_the_perfect_film": "Zn at 1.95 Å (4 O), Zn at 1.97 Å (4 O), Zn at 2.00 Å (4 O), Zn at 2.02 Å (4 O)", "moved_from_there_Å": 0.21, "in_the_perfect_film_in_r²SCAN": {"C_Q_MHz": 2.59, "η": 0.74}, "C_Q_MHz": {"r²SCAN": -3.67, "LAK": -3.97, "HSE06": -3.7}, "η": {"r²SCAN": 0.16, "LAK": 0.14, "HSE06": 0.18}}, {"nucleus": "¹¹⁵In of atom 22", "is": "a metal with a share of the trapped electrons", "neighbours": "O at 2.21, 2.24, 2.31 and 2.33 Å; nearest metal In at 3.16 Å", "from_the_defect_Å": 3.2, "in_the_perfect_film": "O at 2.08, 2.14, 2.16, 2.17 and 2.20 Å; nearest metal Zn at 3.09 Å", "moved_from_there_Å": 0.24, "s_electrons_gained_in_r²SCAN": 0.2, "in_the_perfect_film_in_r²SCAN": {"C_Q_MHz": -187, "η": 0.73}, "C_Q_MHz": {"r²SCAN": 147, "LAK": 155, "HSE06": 157}, "η": {"r²SCAN": 0.64, "LAK": 0.84, "HSE06": 0.75}}], "other_atoms_within_4_Å": {"columns": "the atom (and its neighbours), its distance from the defect in Å, C_Q in MHz in the perfect film in r²SCAN, the same here in r²SCAN, LAK and HSE06, and η here in r²SCAN", "rows": ["O 144 (InZn3) 1.62 -3.17 -2.57 -2.53 -2.78 0.34", "Zn 62 (3 O, was 4 O) 2.22 -12.7 46.3 47.3 47.3 0.41", "Zn 53 (4 O) 2.40 17.3 24.4 25.0 25.0 0.52", "Zn 70 (4 O) 2.48 16.3 -23.2 -23.4 -24.5 0.72", "Zn 32 (4 O) 2.54 -14.5 19.5 19.8 19.7 0.74", "Zn 29 (4 O) 2.65 13.2 -14.3 -14.6 -15.1 0.77", "O 155 (Zn4) 2.95 -2.60 -2.51 -2.31 -2.61 0.56", "O 132 (InZn3) 2.96 2.83 -2.70 -2.56 -2.86 0.86", "O 80 (Zn4) 3.05 2.19 2.12 1.90 2.21 0.52", "O 83 (In2Zn2) 3.06 1.79 -1.95 -1.89 -2.05 0.59", "Zn 56 (4 O) 3.11 43.5 40.9 41.7 41.1 0.32", "O 152 (InZn3) 3.38 -1.70 -2.67 -2.56 -2.79 0.20", "Zn 41 (5 O, was 6 O) 3.41 10.2 18.2 18.7 18.5 0.86", "O 101 (InZn3) 3.42 -2.19 -2.37 -2.13 -2.57 0.67", "O 115 (Zn4, was Zn5) 3.43 -2.75 -2.53 -2.48 -2.54 0.43", "Zn 54 (5 O) 3.55 -19.1 17.3 17.9 17.9 0.71", "O 99 (In2Zn2) 3.68 1.64 -1.88 -1.81 -1.86 0.17", "O 81 (Zn4) 3.68 -3.37 -3.58 -3.41 -3.70 0.34", "O 86 (Zn4) 3.85 2.17 1.76 1.70 1.77 0.26"]}, "run_times": ["r²SCAN ground state, with core levels and field gradients, in VASP, 2 runs (156 to 157 atoms): 592 to 632 s each on 16 vCPUs (AMD EPYC, Intel Xeon).", "LAK ground state, with core levels and field gradients, in VASP (157 atoms): 530 s on 16 vCPUs (Intel Xeon).", "HSE06 ground state, with core levels and field gradients, in VASP (157 atoms): 1,674 s on 16 vCPUs (Intel Xeon)."]}